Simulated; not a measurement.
{"material": "amorphous Be₀.₆La₀.₄O₁.₂ on 4H-SiC", "family": "amorphous insulators on GaN and silicon carbide", "design": {"channel": "4H-SiC", "host": "Be", "guest": "La", "share": 0.4, "nitrogen": 0}, "what": "one periodic stack of amorphous Be₀.₆La₀.₄O₁.₂ and 4H-SiC(0001), with two interfaces", "formula": "Be30La20C120H24O72Si120", "method": "Quenched from the melt with the learned potential PET-MAD, and partly relaxed in r²SCAN with the channel's inner planes held. The barriers use this stack's line-up, HSE06 edges for the channel, and dielectric-dependent PBE0 edges for the vibrating glass. The channel is two mirrored halves, whose backs are capped with hydrogen and face each other across a gap.", "check_against_measurements": {"summary": "Barriers for holes were compared with 18 photoemission values from three groups, mostly of simple oxides on GaN. A change of insulator within one group's values was 0.63 eV off, against 1.03 eV for predicting no change, but among the metal oxides alone it was hardly better than predicting no change. Barriers for electrons failed the same check (1.6 eV off, no better than no change), and oxynitrides, the interface's own dipole and the other properties are unchecked.", "properties": {"barrier for holes": {"bar": "missed, with an error in a change of 0.63 eV, where 0.5 was allowed and predicting no change gives 1.03", "least_change_taken_as_resolved": "0.65 eV"}}, "failed": {"barrier for electrons": "an error in a change of 1.63 eV, against a bar of 0.50 and 1.60 for predicting no change"}}, "known_limit": "Against 12 measured cases on GaN and SiC, ten of this method's conduction edges were within about 0.8 eV, as often high as low. MgO's was about 3 eV too low, and that of an oxide of Al and Ti 1.5 eV too high. So a change in the barrier for electrons between insulators was no better than predicting none.", "caveats": ["By our own rule, a cell is partly crystallised if its cations' strongest Bragg peak is over half a perfect crystal's. Glassy ones have 0.15 to 0.4 of it, and some lie between.", "The hybrid's gaps of these glasses can miss those of real films by about 2 eV either way. Silica's is 9.9 eV against a measured 8.9 (Afanas'ev and Stesmans, 2000), and MgO's barriers on GaN are 2.3 eV for holes and 0.1 for electrons, against a measured 1.2 and 2.8 (Supardan and colleagues, 2019)."], "quench_ps": 14.1, "partly_crystallised": false, "strongest_bragg_peak_of_the_cations": 0.229, "barriers_ev": {"electrons": 0.948, "holes": 2.061}, "r2scan_gap_at_one_k_point_ev": 2.738, "largest_force_left_ev_angstrom": 0.055, "structure_from_learned_potential": {"lattice_angstrom": [[9.228, 5.328, 0.0], [-9.228, 5.328, 0.0], [0.0, 0.0, 44.449]], "sites_fractional": [["Si", 0.994, 0.4979, 0.6175], ["Si", 0.1673, 0.8333, 0.6183], ["Si", 0.0002, 0.0008, 0.6165], ["Si", 0.1643, 0.3306, 0.6164], ["Si", 0.3319, 0.666, 0.6198], ["Si", 0.3365, 0.1636, 0.6156], ["Si", 0.4968, 0.4952, 0.6181], ["Si", 0.6662, 0.8313, 0.6148], ["Si", 0.5006, 0.9985, 0.6137], ["Si", 0.6639, 0.3288, 0.6142], ["Si", 0.8299, 0.6647, 0.6184], ["Si", 0.8316, 0.1618, 0.6173], ["C", 0.1652, 0.6649, 0.6043], ["C", 0.3324, 0.9964, 0.6018], ["C", 0.1686, 0.1657, 0.6027], ["C", 0.3316, 0.4995, 0.6041], ["C", 0.4968, 0.8293, 0.6023], ["C", 0.4987, 0.3322, 0.6016], ["C", 0.6641, 0.6627, 0.6032], ["C", 0.834, 0.9989, 0.6018], ["C", 0.6688, 0.1646, 0.6012], ["C", 0.8301, 0.4996, 0.6027], ["C", 0.9988, 0.8319, 0.6041], ["C", 0.9969, 0.3309, 0.6034], ["Si", 0.1668, 0.6664, 0.5609], ["Si", 0.3326, 0.999, 0.5595], ["Si", 0.1671, 0.1666, 0.5599], ["Si", 0.333, 0.5004, 0.5607], ["Si", 0.4986, 0.8318, 0.5598], ["Si", 0.4995, 0.3336, 0.5595], ["Si", 0.6662, 0.6655, 0.5602], ["Si", 0.8337, 0.0002, 0.5596], ["Si", 0.6677, 0.1663, 0.5592], ["Si", 0.833, 0.5005, 0.56], ["Si", 0.9996, 0.8328, 0.5606], ["Si", 0.9991, 0.3328, 0.5603], ["C", 0.1667, 0.5, 0.5458], ["C", 0.3333, 0.8333, 0.5458], ["C", 0.1667, 1.0, 0.5458], ["C", 0.3333, 0.3333, 0.5458], ["C", 0.5, 0.6667, 0.5458], ["C", 0.5, 0.1667, 0.5458], ["C", 0.6667, 0.5, 0.5458], ["C", 0.8333, 0.8333, 0.5458], ["C", 0.6667, 1.0, 0.5458], ["C", 0.8333, 0.3333, 0.5458], ["C", 0.0, 0.6667, 0.5458], ["C", 0.0, 0.1667, 0.5458], ["Si", 0.1667, 0.5, 0.5032], ["Si", 0.3333, 0.8333, 0.5032], ["Si", 0.1667, 1.0, 0.5032], ["Si", 0.3333, 0.3333, 0.5032], ["Si", 0.5, 0.6667, 0.5032], ["Si", 0.5, 0.1667, 0.5032], ["Si", 0.6667, 0.5, 0.5032], ["Si", 0.8333, 0.8333, 0.5032], ["Si", 0.6667, 1.0, 0.5032], ["Si", 0.8333, 0.3333, 0.5032], ["Si", 0.0, 0.6667, 0.5032], ["Si", 0.0, 0.1667, 0.5032], ["C", 0.1667, 0.6667, 0.4891], ["C", 0.3333, 0.0, 0.4891], ["C", 0.1667, 0.1667, 0.4891], ["C", 0.3333, 0.5, 0.4891], ["C", 0.5, 0.8333, 0.4891], ["C", 0.5, 0.3333, 0.4891], ["C", 0.6667, 0.6667, 0.4891], ["C", 0.8333, 0.0, 0.4891], ["C", 0.6667, 0.1667, 0.4891], ["C", 0.8333, 0.5, 0.4891], ["C", 0.0, 0.8333, 0.4891], ["C", 0.0, 0.3333, 0.4891], ["Si", 0.1667, 0.6667, 0.4466], ["Si", 0.3333, 0.0, 0.4466], ["Si", 0.1667, 0.1667, 0.4466], ["Si", 0.3333, 0.5, 0.4466], ["Si", 0.5, 0.8333, 0.4466], ["Si", 0.5, 0.3333, 0.4466], ["Si", 0.6667, 0.6667, 0.4466], ["Si", 0.8333, 0.0, 0.4466], ["Si", 0.6667, 0.1667, 0.4466], ["Si", 0.8333, 0.5, 0.4466], ["Si", 0.0, 0.8333, 0.4466], ["Si", 0.0, 0.3333, 0.4466], ["C", 1.0, 0.5, 0.4326], ["C", 0.1667, 0.8333, 0.4326], ["C", 0.0, 0.0, 0.4326], ["C", 0.1667, 0.3333, 0.4326], ["C", 0.3333, 0.6667, 0.4326], ["C", 0.3333, 0.1667, 0.4326], ["C", 0.5, 0.5, 0.4326], ["C", 0.6667, 0.8333, 0.4326], ["C", 0.5, 1.0, 0.4326], ["C", 0.6667, 0.3333, 0.4326], ["C", 0.8333, 0.6667, 0.4326], ["C", 0.8333, 0.1667, 0.4326], ["Si", 1.0, 0.5, 0.3899], ["Si", 0.1667, 0.8333, 0.3899], ["Si", 0.0, 0.0, 0.3899], ["Si", 0.1667, 0.3333, 0.3899], ["Si", 0.3333, 0.6667, 0.3899], ["Si", 0.3333, 0.1667, 0.3899], ["Si", 0.5, 0.5, 0.3899], ["Si", 0.6667, 0.8333, 0.3899], ["Si", 0.5, 1.0, 0.3899], ["Si", 0.6667, 0.3333, 0.3899], ["Si", 0.8333, 0.6667, 0.3899], ["Si", 0.8333, 0.1667, 0.3899], ["C", 0.1667, 0.6667, 0.3758], ["C", 0.3333, 0.0, 0.3758], ["C", 0.1667, 0.1667, 0.3758], ["C", 0.3333, 0.5, 0.3758], ["C", 0.5, 0.8333, 0.3758], ["C", 0.5, 0.3333, 0.3758], ["C", 0.6667, 0.6667, 0.3758], ["C", 0.8333, 0.0, 0.3758], ["C", 0.6667, 0.1667, 0.3758], ["C", 0.8333, 0.5, 0.3758], ["C", 0.0, 0.8333, 0.3758], ["C", 0.0, 0.3333, 0.3758], ["H", 0.1667, 0.6667, 0.3517], ["H", 0.3333, 0.0, 0.3517], ["H", 0.1667, 0.1667, 0.3517], ["H", 0.3333, 0.5, 0.3517], ["H", 0.5, 0.8333, 0.3517], ["H", 0.5, 0.3333, 0.3517], ["H", 0.6667, 0.6667, 0.3517], ["H", 0.8333, 0.0, 0.3517], ["H", 0.6667, 0.1667, 0.3517], ["H", 0.8333, 0.5, 0.3517], ["H", 0.0, 0.8333, 0.3517], ["H", 0.0, 0.3333, 0.3517], ["Si", 0.9972, 0.4976, 0.0016], ["Si", 0.1649, 0.8337, 0.9984], ["Si", 0.0031, 0.004, 0.0006], ["Si", 0.1628, 0.3308, 0.0019], ["Si", 0.3264, 0.662, 0.0005], ["Si", 0.3399, 0.1685, 0.0005], ["Si", 0.49, 0.4993, 0.0002], ["Si", 0.6657, 0.8386, 0.9992], ["Si", 0.5039, 0.0032, 0.9998], ["Si", 0.6676, 0.3367, 0.001], ["Si", 0.83, 0.6673, 0.997], ["Si", 0.834, 0.1694, 0.0011], ["C", 0.1635, 0.6672, 0.014], ["C", 0.3345, 0.999, 0.0136], ["C", 0.1707, 0.1681, 0.0142], ["C", 0.327, 0.4979, 0.0155], ["C", 0.4968, 0.8327, 0.0132], ["C", 0.501, 0.3378, 0.0146], ["C", 0.6629, 0.6678, 0.012], ["C", 0.834, 0.0019, 0.0141], ["C", 0.6677, 0.1687, 0.0148], ["C", 0.8328, 0.5038, 0.0138], ["C", 0.9975, 0.8336, 0.0128], ["C", 0.9987, 0.3318, 0.0155], ["Si", 0.1662, 0.6672, 0.0566], ["Si", 0.3335, 0.9995, 0.0564], ["Si", 0.1677, 0.1669, 0.0569], ["Si", 0.3323, 0.4996, 0.0574], ["Si", 0.4993, 0.8332, 0.0564], ["Si", 0.5001, 0.3343, 0.0569], ["Si", 0.6664, 0.667, 0.0558], ["Si", 0.8333, 1.0, 0.0567], ["Si", 0.6668, 0.167, 0.057], ["Si", 0.8331, 0.5013, 0.0565], ["Si", 0.9992, 0.8328, 0.056], ["Si", 0.9997, 0.333, 0.0575], ["C", 0.1667, 0.5, 0.0707], ["C", 0.3333, 0.8333, 0.0707], ["C", 0.1667, 1.0, 0.0707], ["C", 0.3333, 0.3333, 0.0707], ["C", 0.5, 0.6667, 0.0707], ["C", 0.5, 0.1667, 0.0707], ["C", 0.6667, 0.5, 0.0707], ["C", 0.8333, 0.8333, 0.0707], ["C", 0.6667, 1.0, 0.0707], ["C", 0.8333, 0.3333, 0.0707], ["C", 0.0, 0.6667, 0.0707], ["C", 0.0, 0.1667, 0.0707], ["Si", 0.1667, 0.5, 0.1133], ["Si", 0.3333, 0.8333, 0.1133], ["Si", 0.1667, 1.0, 0.1133], ["Si", 0.3333, 0.3333, 0.1133], ["Si", 0.5, 0.6667, 0.1133], ["Si", 0.5, 0.1667, 0.1133], ["Si", 0.6667, 0.5, 0.1133], ["Si", 0.8333, 0.8333, 0.1133], ["Si", 0.6667, 1.0, 0.1133], ["Si", 0.8333, 0.3333, 0.1133], ["Si", 0.0, 0.6667, 0.1133], ["Si", 0.0, 0.1667, 0.1133], ["C", 0.1667, 0.6667, 0.1275], ["C", 0.3333, 0.0, 0.1275], ["C", 0.1667, 0.1667, 0.1275], ["C", 0.3333, 0.5, 0.1275], ["C", 0.5, 0.8333, 0.1275], ["C", 0.5, 0.3333, 0.1275], ["C", 0.6667, 0.6667, 0.1275], ["C", 0.8333, 0.0, 0.1275], ["C", 0.6667, 0.1667, 0.1275], ["C", 0.8333, 0.5, 0.1275], ["C", 0.0, 0.8333, 0.1275], ["C", 0.0, 0.3333, 0.1275], ["Si", 0.1667, 0.6667, 0.1699], ["Si", 0.3333, 0.0, 0.1699], ["Si", 0.1667, 0.1667, 0.1699], ["Si", 0.3333, 0.5, 0.1699], ["Si", 0.5, 0.8333, 0.1699], ["Si", 0.5, 0.3333, 0.1699], ["Si", 0.6667, 0.6667, 0.1699], ["Si", 0.8333, 0.0, 0.1699], ["Si", 0.6667, 0.1667, 0.1699], ["Si", 0.8333, 0.5, 0.1699], ["Si", 0.0, 0.8333, 0.1699], ["Si", 0.0, 0.3333, 0.1699], ["C", 1.0, 0.5, 0.184], ["C", 0.1667, 0.8333, 0.184], ["C", 0.0, 0.0, 0.184], ["C", 0.1667, 0.3333, 0.184], ["C", 0.3333, 0.6667, 0.184], ["C", 0.3333, 0.1667, 0.184], ["C", 0.5, 0.5, 0.184], ["C", 0.6667, 0.8333, 0.184], ["C", 0.5, 1.0, 0.184], ["C", 0.6667, 0.3333, 0.184], ["C", 0.8333, 0.6667, 0.184], ["C", 0.8333, 0.1667, 0.184], ["Si", 1.0, 0.5, 0.2266], ["Si", 0.1667, 0.8333, 0.2266], ["Si", 0.0, 0.0, 0.2266], ["Si", 0.1667, 0.3333, 0.2266], ["Si", 0.3333, 0.6667, 0.2266], ["Si", 0.3333, 0.1667, 0.2266], ["Si", 0.5, 0.5, 0.2266], ["Si", 0.6667, 0.8333, 0.2266], ["Si", 0.5, 1.0, 0.2266], ["Si", 0.6667, 0.3333, 0.2266], ["Si", 0.8333, 0.6667, 0.2266], ["Si", 0.8333, 0.1667, 0.2266], ["C", 0.1667, 0.6667, 0.2408], ["C", 0.3333, 0.0, 0.2408], ["C", 0.1667, 0.1667, 0.2408], ["C", 0.3333, 0.5, 0.2408], ["C", 0.5, 0.8333, 0.2408], ["C", 0.5, 0.3333, 0.2408], ["C", 0.6667, 0.6667, 0.2408], ["C", 0.8333, 0.0, 0.2408], ["C", 0.6667, 0.1667, 0.2408], ["C", 0.8333, 0.5, 0.2408], ["C", 0.0, 0.8333, 0.2408], ["C", 0.0, 0.3333, 0.2408], ["H", 0.1667, 0.6667, 0.2648], ["H", 0.3333, 0.0, 0.2648], ["H", 0.1667, 0.1667, 0.2648], ["H", 0.3333, 0.5, 0.2648], ["H", 0.5, 0.8333, 0.2648], ["H", 0.5, 0.3333, 0.2648], ["H", 0.6667, 0.6667, 0.2648], ["H", 0.8333, 0.0, 0.2648], ["H", 0.6667, 0.1667, 0.2648], ["H", 0.8333, 0.5, 0.2648], ["H", 0.0, 0.8333, 0.2648], ["H", 0.0, 0.3333, 0.2648], ["O", 0.1755, 0.8449, 0.6551], ["La", 0.6312, 0.5059, 0.7651], ["O", 0.0518, 0.8479, 0.8266], ["O", 0.1985, 0.4857, 0.7664], ["O", 0.6885, 0.1869, 0.8084], ["O", 0.1383, 0.5672, 0.8155], ["La", 0.8556, 0.8703, 0.9229], ["O", 0.6468, 0.3042, 0.6507], ["O", 0.5613, 0.4512, 0.7155], ["O", 0.4215, 0.3575, 0.8479], ["O", 0.8845, 0.3626, 0.7145], ["O", 0.2913, 0.8306, 0.9059], ["O", 0.6564, 0.2564, 0.752], ["Be", 0.3001, 0.4838, 0.9495], ["La", 0.0738, 0.1178, 0.8589], ["Be", 0.8266, 0.2019, 0.8289], ["O", 0.2785, 0.0848, 0.8671], ["O", 0.6644, 0.8443, 0.6512], ["Be", 0.6963, 0.1566, 0.7747], ["O", 0.4051, 0.7393, 0.7379], ["O", 0.1492, 0.3249, 0.9632], ["La", 0.2426, 0.8444, 0.8554], ["O", 0.7924, 0.4975, 0.8992], ["O", 0.5193, 0.0147, 0.6511], ["Be", 0.9738, 0.1932, 0.7819], ["Be", 0.3171, 0.5736, 0.742], ["Be", 0.0587, 0.0996, 0.7318], ["La", 0.4548, 0.7635, 0.9201], ["La", 0.0005, 0.8472, 0.69], ["O", 0.4524, 0.4903, 0.9638], ["O", 0.8497, 0.7987, 0.7854], ["Be", 0.0064, 0.8342, 0.7929], ["Be", 0.0822, 0.5164, 0.7829], ["O", 0.0183, 0.8223, 0.8981], ["Be", 0.4233, 0.2166, 0.8559], ["O", 0.1122, 0.8438, 0.7664], ["O", 0.3188, 0.4871, 0.7147], ["La", 0.7101, 0.8811, 0.8141], ["O", 0.713, 0.0764, 0.8535], ["Be", 0.5114, 0.1624, 0.6638], ["O", 0.8256, 0.6646, 0.6557], ["Be", 0.6957, 0.9558, 0.8767], ["O", 0.8402, 0.1751, 0.963], ["Be", 0.5723, 0.4686, 0.8371], ["O", 0.1621, 0.8321, 0.962], ["O", 0.6903, 0.458, 0.8194], ["La", 0.5508, 0.6726, 0.6926], ["Be", 0.8673, 0.3716, 0.7497], ["O", 0.3671, 0.17, 0.9642], ["Be", 0.8235, 0.8033, 0.7487], ["O", 0.0999, 0.1965, 0.7633], ["Be", 0.6939, 0.0275, 0.9486], ["La", 0.3336, 0.2842, 0.6931], ["O", 0.9889, 0.4707, 0.9656], ["Be", 0.5788, 0.0881, 0.8349], ["O", 0.3798, 0.0205, 0.7472], ["O", 0.8611, 0.6774, 0.7319], ["O", 0.9334, 0.1463, 0.8154], ["O", 0.0045, 0.0201, 0.6536], ["Be", 0.9765, 0.3345, 0.9491], ["La", 0.3444, 0.8384, 0.7809], ["O", 0.3827, 0.4046, 0.7801], ["O", 0.3345, 0.6711, 0.6574], ["La", 0.3399, 0.5181, 0.8224], ["Be", 0.7073, 0.3244, 0.8276], ["O", 0.5352, 0.0282, 0.9623], ["Be", 0.6533, 0.9798, 0.6631], ["O", 0.8219, 0.664, 0.9601], ["O", 0.5704, 0.2184, 0.8524], ["O", 0.1463, 0.3124, 0.6535], ["O", 0.3117, 0.6326, 0.9642], ["La", 0.749, 0.2546, 0.8931], ["Be", 0.218, 0.9814, 0.7466], ["O", 0.8749, 0.2417, 0.7665], ["O", 0.9751, 0.4922, 0.6539], ["La", 0.2535, 0.0213, 0.9213], ["O", 0.093, 0.1359, 0.912], ["Be", 0.5179, 0.1553, 0.7334], ["O", 0.5984, 0.9282, 0.6963], ["O", 0.9659, 0.5306, 0.7641], ["O", 0.6713, 0.8713, 0.9626], ["O", 0.5058, 0.1624, 0.6991], ["La", 0.797, 0.1003, 0.7199], ["Be", 0.0111, 0.1618, 0.6672], ["La", 0.0372, 0.6307, 0.9233], ["O", 0.2912, 0.4982, 0.9147], ["O", 0.3607, 0.1581, 0.6521], ["O", 0.4409, 0.9488, 0.8246], ["O", 0.8699, 0.3602, 0.8431], ["Be", 0.6129, 0.7096, 0.872], ["O", 0.4914, 0.4864, 0.6549], ["Be", 0.1463, 0.4129, 0.8966], ["O", 0.8252, 0.1366, 0.6553], ["La", 0.5894, 0.4549, 0.9256], ["La", 0.3525, 0.8728, 0.6943], ["O", 0.9045, 0.9532, 0.7313], ["La", 0.7559, 0.4563, 0.6901], ["Be", 0.2324, 0.3511, 0.7661], ["O", 0.6355, 0.6739, 0.9044], ["O", 0.619, 0.631, 0.8431], ["O", 0.6473, 0.7301, 0.7449], ["Be", 0.5282, 0.1779, 0.9513], ["O", 0.5419, 0.8042, 0.869], ["O", 0.5184, 0.1972, 0.9167], ["Be", 0.0456, 0.4784, 0.8474], ["O", 0.9986, 0.3647, 0.9149], ["O", 0.8267, 0.9167, 0.8686], ["Be", 0.09, 0.1721, 0.945], ["O", 0.6344, 0.9769, 0.7664], ["La", 0.8714, 0.6536, 0.8552], ["Be", 0.0096, 0.6782, 0.7436], ["O", 0.1809, 0.058, 0.722], ["O", 0.6984, 0.0055, 0.9131], ["O", 0.4874, 0.724, 0.7932], ["O", 0.6566, 0.3261, 0.9644], ["O", 0.0199, 0.0289, 0.9638], ["O", 0.1342, 0.3882, 0.8614], ["O", 0.0435, 0.1943, 0.7022], ["Be", 0.5574, 0.798, 0.7574], ["O", 0.1154, 0.7094, 0.7145], ["La", 0.1089, 0.4719, 0.6911], ["O", 0.0628, 0.6075, 0.8692]]}, "structure_after_r2scan": {"lattice_angstrom": [[9.228, 5.328, 0.0], [-9.228, 5.328, 0.0], [0.0, 0.0, 44.449]], "sites_fractional": [["Si", 0.9954, 0.4985, 0.6172], ["Si", 0.1685, 0.834, 0.618], ["Si", 0.0011, 0.0015, 0.6162], ["Si", 0.1657, 0.3314, 0.616], ["Si", 0.333, 0.6671, 0.6194], ["Si", 0.3377, 0.1644, 0.6154], ["Si", 0.4976, 0.496, 0.6178], ["Si", 0.6671, 0.8322, 0.6147], ["Si", 0.5018, 0.9998, 0.6136], ["Si", 0.665, 0.3301, 0.614], ["Si", 0.8307, 0.6656, 0.6184], ["Si", 0.8322, 0.1623, 0.6172], ["C", 0.166, 0.6655, 0.604], ["C", 0.3333, 0.9972, 0.6016], ["C", 0.1696, 0.1662, 0.6025], ["C", 0.3324, 0.5002, 0.6038], ["C", 0.498, 0.8305, 0.6022], ["C", 0.4996, 0.3332, 0.6014], ["C", 0.6649, 0.6637, 0.6031], ["C", 0.8347, 0.9993, 0.6016], ["C", 0.6695, 0.1656, 0.601], ["C", 0.8314, 0.5004, 0.6026], ["C", 0.9996, 0.8324, 0.604], ["C", 0.9979, 0.3315, 0.6032], ["Si", 0.1669, 0.6665, 0.5609], ["Si", 0.3329, 0.999, 0.5595], ["Si", 0.1675, 0.1666, 0.5599], ["Si", 0.3332, 0.5005, 0.5606], ["Si", 0.4987, 0.832, 0.5598], ["Si", 0.4997, 0.3337, 0.5596], ["Si", 0.6664, 0.6656, 0.5603], ["Si", 0.8338, 0.0002, 0.5596], ["Si", 0.6679, 0.1665, 0.5592], ["Si", 0.8331, 0.5006, 0.5601], ["Si", 0.9997, 0.8329, 0.5607], ["Si", 0.9991, 0.3328, 0.5603], ["C", 0.1667, 0.5, 0.5458], ["C", 0.3333, 0.8333, 0.5458], ["C", 0.1667, 1.0, 0.5458], ["C", 0.3333, 0.3333, 0.5458], ["C", 0.5, 0.6667, 0.5458], ["C", 0.5, 0.1667, 0.5458], ["C", 0.6667, 0.5, 0.5458], ["C", 0.8333, 0.8333, 0.5458], ["C", 0.6667, 1.0, 0.5458], ["C", 0.8333, 0.3333, 0.5458], ["C", 0.0, 0.6667, 0.5458], ["C", 0.0, 0.1667, 0.5458], ["Si", 0.1667, 0.5, 0.5032], ["Si", 0.3333, 0.8333, 0.5032], ["Si", 0.1667, 1.0, 0.5032], ["Si", 0.3333, 0.3333, 0.5032], ["Si", 0.5, 0.6667, 0.5032], ["Si", 0.5, 0.1667, 0.5032], ["Si", 0.6667, 0.5, 0.5032], ["Si", 0.8333, 0.8333, 0.5032], ["Si", 0.6667, 1.0, 0.5032], ["Si", 0.8333, 0.3333, 0.5032], ["Si", 0.0, 0.6667, 0.5032], ["Si", 0.0, 0.1667, 0.5032], ["C", 0.1667, 0.6667, 0.4891], ["C", 0.3333, 0.0, 0.4891], ["C", 0.1667, 0.1667, 0.4891], ["C", 0.3333, 0.5, 0.4891], ["C", 0.5, 0.8333, 0.4891], ["C", 0.5, 0.3333, 0.4891], ["C", 0.6667, 0.6667, 0.4891], ["C", 0.8333, 0.0, 0.4891], ["C", 0.6667, 0.1667, 0.4891], ["C", 0.8333, 0.5, 0.4891], ["C", 0.0, 0.8333, 0.4891], ["C", 0.0, 0.3333, 0.4891], ["Si", 0.1667, 0.6667, 0.4466], ["Si", 0.3333, 0.0, 0.4466], ["Si", 0.1667, 0.1667, 0.4466], ["Si", 0.3333, 0.5, 0.4466], ["Si", 0.5, 0.8333, 0.4466], ["Si", 0.5, 0.3333, 0.4466], ["Si", 0.6667, 0.6667, 0.4466], ["Si", 0.8333, 0.0, 0.4466], ["Si", 0.6667, 0.1667, 0.4466], ["Si", 0.8333, 0.5, 0.4466], ["Si", 0.0, 0.8333, 0.4466], ["Si", 0.0, 0.3333, 0.4466], ["C", 1.0, 0.5, 0.4326], ["C", 0.1667, 0.8333, 0.4326], ["C", 0.0, 0.0, 0.4326], ["C", 0.1667, 0.3333, 0.4326], ["C", 0.3333, 0.6667, 0.4326], ["C", 0.3333, 0.1667, 0.4326], ["C", 0.5, 0.5, 0.4326], ["C", 0.6667, 0.8333, 0.4326], ["C", 0.5, 1.0, 0.4326], ["C", 0.6667, 0.3333, 0.4326], ["C", 0.8333, 0.6667, 0.4326], ["C", 0.8333, 0.1667, 0.4326], ["Si", 1.0, 0.5, 0.3899], ["Si", 0.1667, 0.8333, 0.3899], ["Si", 0.0, 0.0, 0.3899], ["Si", 0.1667, 0.3333, 0.3899], ["Si", 0.3333, 0.6667, 0.3899], ["Si", 0.3333, 0.1667, 0.3899], ["Si", 0.5, 0.5, 0.3899], ["Si", 0.6667, 0.8333, 0.3899], ["Si", 0.5, 1.0, 0.3899], ["Si", 0.6667, 0.3333, 0.3899], ["Si", 0.8333, 0.6667, 0.3899], ["Si", 0.8333, 0.1667, 0.3899], ["C", 0.1667, 0.6667, 0.3758], ["C", 0.3333, 0.0, 0.3758], ["C", 0.1667, 0.1667, 0.3758], ["C", 0.3333, 0.5, 0.3758], ["C", 0.5, 0.8333, 0.3758], ["C", 0.5, 0.3333, 0.3758], ["C", 0.6667, 0.6667, 0.3758], ["C", 0.8333, 0.0, 0.3758], ["C", 0.6667, 0.1667, 0.3758], ["C", 0.8333, 0.5, 0.3758], ["C", 0.0, 0.8333, 0.3758], ["C", 0.0, 0.3333, 0.3758], ["H", 0.1667, 0.6667, 0.3517], ["H", 0.3333, 0.0, 0.3517], ["H", 0.1667, 0.1667, 0.3517], ["H", 0.3333, 0.5, 0.3517], ["H", 0.5, 0.8333, 0.3517], ["H", 0.5, 0.3333, 0.3517], ["H", 0.6667, 0.6667, 0.3517], ["H", 0.8333, 0.0, 0.3517], ["H", 0.6667, 0.1667, 0.3517], ["H", 0.8333, 0.5, 0.3517], ["H", 0.0, 0.8333, 0.3517], ["H", 0.0, 0.3333, 0.3517], ["Si", 0.9979, 0.4974, 0.0014], ["Si", 0.1654, 0.8333, 0.9983], ["Si", 0.0042, 0.0042, 0.0005], ["Si", 0.164, 0.3312, 0.0019], ["Si", 0.3273, 0.6623, 0.0003], ["Si", 0.341, 0.1685, 0.0004], ["Si", 0.491, 0.4994, 0.0001], ["Si", 0.6668, 0.8383, 0.9992], ["Si", 0.5043, 0.0029, 0.9996], ["Si", 0.6684, 0.3363, 0.0012], ["Si", 0.8307, 0.6672, 0.997], ["Si", 0.8345, 0.1692, 0.001], ["C", 0.1642, 0.667, 0.0139], ["C", 0.3348, 0.9987, 0.0135], ["C", 0.1716, 0.1684, 0.0142], ["C", 0.328, 0.4983, 0.0155], ["C", 0.4977, 0.8327, 0.0131], ["C", 0.5017, 0.3378, 0.0146], ["C", 0.6638, 0.6679, 0.012], ["C", 0.8349, 0.0019, 0.014], ["C", 0.6682, 0.1683, 0.0148], ["C", 0.8338, 0.5036, 0.0138], ["C", 0.9983, 0.8337, 0.0127], ["C", 0.9994, 0.332, 0.0154], ["Si", 0.1662, 0.6671, 0.0564], ["Si", 0.3336, 0.9993, 0.0562], ["Si", 0.168, 0.167, 0.0568], ["Si", 0.3322, 0.4994, 0.0573], ["Si", 0.4992, 0.8332, 0.0562], ["Si", 0.5002, 0.3343, 0.0568], ["Si", 0.6664, 0.6669, 0.0557], ["Si", 0.8335, 0.0, 0.0566], ["Si", 0.6669, 0.1668, 0.0569], ["Si", 0.8333, 0.5013, 0.0564], ["Si", 0.9993, 0.8328, 0.0558], ["Si", 0.9997, 0.3328, 0.0574], ["C", 0.1667, 0.5, 0.0707], ["C", 0.3333, 0.8333, 0.0707], ["C", 0.1667, 1.0, 0.0707], ["C", 0.3333, 0.3333, 0.0707], ["C", 0.5, 0.6667, 0.0707], ["C", 0.5, 0.1667, 0.0707], ["C", 0.6667, 0.5, 0.0707], ["C", 0.8333, 0.8333, 0.0707], ["C", 0.6667, 1.0, 0.0707], ["C", 0.8333, 0.3333, 0.0707], ["C", 0.0, 0.6667, 0.0707], ["C", 0.0, 0.1667, 0.0707], ["Si", 0.1667, 0.5, 0.1133], ["Si", 0.3333, 0.8333, 0.1133], ["Si", 0.1667, 1.0, 0.1133], ["Si", 0.3333, 0.3333, 0.1133], ["Si", 0.5, 0.6667, 0.1133], ["Si", 0.5, 0.1667, 0.1133], ["Si", 0.6667, 0.5, 0.1133], ["Si", 0.8333, 0.8333, 0.1133], ["Si", 0.6667, 1.0, 0.1133], ["Si", 0.8333, 0.3333, 0.1133], ["Si", 0.0, 0.6667, 0.1133], ["Si", 0.0, 0.1667, 0.1133], ["C", 0.1667, 0.6667, 0.1275], ["C", 0.3333, 0.0, 0.1275], ["C", 0.1667, 0.1667, 0.1275], ["C", 0.3333, 0.5, 0.1275], ["C", 0.5, 0.8333, 0.1275], ["C", 0.5, 0.3333, 0.1275], ["C", 0.6667, 0.6667, 0.1275], ["C", 0.8333, 0.0, 0.1275], ["C", 0.6667, 0.1667, 0.1275], ["C", 0.8333, 0.5, 0.1275], ["C", 0.0, 0.8333, 0.1275], ["C", 0.0, 0.3333, 0.1275], ["Si", 0.1667, 0.6667, 0.1699], ["Si", 0.3333, 0.0, 0.1699], ["Si", 0.1667, 0.1667, 0.1699], ["Si", 0.3333, 0.5, 0.1699], ["Si", 0.5, 0.8333, 0.1699], ["Si", 0.5, 0.3333, 0.1699], ["Si", 0.6667, 0.6667, 0.1699], ["Si", 0.8333, 0.0, 0.1699], ["Si", 0.6667, 0.1667, 0.1699], ["Si", 0.8333, 0.5, 0.1699], ["Si", 0.0, 0.8333, 0.1699], ["Si", 0.0, 0.3333, 0.1699], ["C", 1.0, 0.5, 0.184], ["C", 0.1667, 0.8333, 0.184], ["C", 0.0, 0.0, 0.184], ["C", 0.1667, 0.3333, 0.184], ["C", 0.3333, 0.6667, 0.184], ["C", 0.3333, 0.1667, 0.184], ["C", 0.5, 0.5, 0.184], ["C", 0.6667, 0.8333, 0.184], ["C", 0.5, 1.0, 0.184], ["C", 0.6667, 0.3333, 0.184], ["C", 0.8333, 0.6667, 0.184], ["C", 0.8333, 0.1667, 0.184], ["Si", 1.0, 0.5, 0.2266], ["Si", 0.1667, 0.8333, 0.2266], ["Si", 0.0, 0.0, 0.2266], ["Si", 0.1667, 0.3333, 0.2266], ["Si", 0.3333, 0.6667, 0.2266], ["Si", 0.3333, 0.1667, 0.2266], ["Si", 0.5, 0.5, 0.2266], ["Si", 0.6667, 0.8333, 0.2266], ["Si", 0.5, 1.0, 0.2266], ["Si", 0.6667, 0.3333, 0.2266], ["Si", 0.8333, 0.6667, 0.2266], ["Si", 0.8333, 0.1667, 0.2266], ["C", 0.1667, 0.6667, 0.2408], ["C", 0.3333, 0.0, 0.2408], ["C", 0.1667, 0.1667, 0.2408], ["C", 0.3333, 0.5, 0.2408], ["C", 0.5, 0.8333, 0.2408], ["C", 0.5, 0.3333, 0.2408], ["C", 0.6667, 0.6667, 0.2408], ["C", 0.8333, 0.0, 0.2408], ["C", 0.6667, 0.1667, 0.2408], ["C", 0.8333, 0.5, 0.2408], ["C", 0.0, 0.8333, 0.2408], ["C", 0.0, 0.3333, 0.2408], ["H", 0.1667, 0.6667, 0.2648], ["H", 0.3333, 0.0, 0.2648], ["H", 0.1667, 0.1667, 0.2648], ["H", 0.3333, 0.5, 0.2648], ["H", 0.5, 0.8333, 0.2648], ["H", 0.5, 0.3333, 0.2648], ["H", 0.6667, 0.6667, 0.2648], ["H", 0.8333, 0.0, 0.2648], ["H", 0.6667, 0.1667, 0.2648], ["H", 0.8333, 0.5, 0.2648], ["H", 0.0, 0.8333, 0.2648], ["H", 0.0, 0.3333, 0.2648], ["O", 0.1783, 0.8465, 0.6547], ["La", 0.6393, 0.5103, 0.7651], ["O", 0.0574, 0.8476, 0.8265], ["O", 0.2071, 0.4877, 0.7664], ["O", 0.6978, 0.1883, 0.8083], ["O", 0.1491, 0.571, 0.8157], ["La", 0.8605, 0.8713, 0.9234], ["O", 0.6493, 0.3075, 0.6504], ["O", 0.5695, 0.4536, 0.7154], ["O", 0.4253, 0.3535, 0.8468], ["O", 0.8966, 0.3681, 0.7145], ["O", 0.2988, 0.8296, 0.9057], ["O", 0.665, 0.2564, 0.7514], ["Be", 0.3016, 0.4842, 0.9496], ["La", 0.0831, 0.1189, 0.8592], ["Be", 0.8361, 0.2041, 0.829], ["O", 0.2861, 0.0829, 0.8673], ["O", 0.6658, 0.846, 0.6511], ["Be", 0.7063, 0.16, 0.7746], ["O", 0.413, 0.7426, 0.7377], ["O", 0.1518, 0.3257, 0.9631], ["La", 0.2507, 0.8432, 0.8552], ["O", 0.7973, 0.4963, 0.8992], ["O", 0.5225, 0.0176, 0.6509], ["Be", 0.9834, 0.1966, 0.7819], ["Be", 0.3259, 0.5768, 0.7422], ["Be", 0.0671, 0.1, 0.7311], ["La", 0.4623, 0.7633, 0.9206], ["La", 0.0056, 0.8475, 0.6897], ["O", 0.4539, 0.4906, 0.9637], ["O", 0.8553, 0.8008, 0.7851], ["Be", 0.0124, 0.8368, 0.7928], ["Be", 0.0924, 0.5194, 0.7832], ["O", 0.0228, 0.8219, 0.8985], ["Be", 0.4298, 0.2153, 0.8559], ["O", 0.1188, 0.8483, 0.7663], ["O", 0.3268, 0.4906, 0.7146], ["La", 0.7153, 0.8846, 0.8146], ["O", 0.7203, 0.0766, 0.8534], ["Be", 0.5153, 0.1652, 0.6635], ["O", 0.8267, 0.6656, 0.6558], ["Be", 0.7027, 0.9561, 0.8768], ["O", 0.8415, 0.1747, 0.9628], ["Be", 0.5776, 0.4656, 0.8368], ["O", 0.1633, 0.831, 0.9618], ["O", 0.6982, 0.4588, 0.8192], ["La", 0.5573, 0.6755, 0.6923], ["Be", 0.8825, 0.3775, 0.7497], ["O", 0.3702, 0.1707, 0.9641], ["Be", 0.8309, 0.8056, 0.7483], ["O", 0.1071, 0.1984, 0.7624], ["Be", 0.6976, 0.0272, 0.9487], ["La", 0.3421, 0.2876, 0.6929], ["O", 0.9901, 0.4703, 0.9652], ["Be", 0.5869, 0.0894, 0.8346], ["O", 0.3871, 0.0225, 0.7467], ["O", 0.8687, 0.6787, 0.7316], ["O", 0.9424, 0.1492, 0.8152], ["O", 0.0067, 0.0204, 0.6534], ["Be", 0.9778, 0.3336, 0.9491], ["La", 0.3503, 0.8396, 0.7804], ["O", 0.3904, 0.4053, 0.7793], ["O", 0.3362, 0.673, 0.6571], ["La", 0.3458, 0.517, 0.8222], ["Be", 0.7161, 0.3261, 0.8277], ["O", 0.5363, 0.028, 0.962], ["Be", 0.6591, 0.9844, 0.663], ["O", 0.8217, 0.6637, 0.96], ["O", 0.5774, 0.2187, 0.852], ["O", 0.1496, 0.3141, 0.6531], ["O", 0.3134, 0.6335, 0.964], ["La", 0.7517, 0.2528, 0.893], ["Be", 0.2255, 0.984, 0.7464], ["O", 0.8858, 0.2471, 0.7667], ["O", 0.9784, 0.4925, 0.6537], ["La", 0.2592, 0.0199, 0.9217], ["O", 0.1027, 0.1392, 0.9121], ["Be", 0.5254, 0.1584, 0.7332], ["O", 0.6059, 0.9339, 0.6963], ["O", 0.9787, 0.5361, 0.7641], ["O", 0.6733, 0.8708, 0.9625], ["O", 0.5122, 0.1668, 0.6988], ["La", 0.8058, 0.1034, 0.7201], ["Be", 0.0219, 0.1642, 0.6672], ["La", 0.0458, 0.6311, 0.9232], ["O", 0.2939, 0.4992, 0.9147], ["O", 0.3635, 0.1596, 0.6519], ["O", 0.4503, 0.9496, 0.8238], ["O", 0.8779, 0.3614, 0.843], ["Be", 0.6132, 0.7045, 0.8718], ["O", 0.4918, 0.4877, 0.6547], ["Be", 0.1493, 0.4105, 0.8967], ["O", 0.8241, 0.1367, 0.655], ["La", 0.598, 0.4572, 0.927], ["La", 0.3591, 0.8794, 0.6938], ["O", 0.9122, 0.9541, 0.7302], ["La", 0.7632, 0.4558, 0.6901], ["Be", 0.2397, 0.3528, 0.7656], ["O", 0.6408, 0.6732, 0.9041], ["O", 0.621, 0.6272, 0.8429], ["O", 0.6558, 0.7338, 0.7438], ["Be", 0.5311, 0.1786, 0.9514], ["O", 0.549, 0.8045, 0.8686], ["O", 0.5242, 0.1997, 0.9167], ["Be", 0.0528, 0.4787, 0.8475], ["O", 0.0008, 0.3609, 0.9148], ["O", 0.8355, 0.9199, 0.8687], ["Be", 0.0964, 0.1737, 0.9452], ["O", 0.6457, 0.9799, 0.7663], ["La", 0.8764, 0.6551, 0.8555], ["Be", 0.018, 0.6822, 0.7435], ["O", 0.1889, 0.0584, 0.7212], ["O", 0.7034, 0.0051, 0.913], ["O", 0.4971, 0.7245, 0.7924], ["O", 0.6594, 0.3256, 0.9646], ["O", 0.0224, 0.0297, 0.9637], ["O", 0.14, 0.3887, 0.8614], ["O", 0.0529, 0.1964, 0.7018], ["Be", 0.5663, 0.8009, 0.7574], ["O", 0.1238, 0.7152, 0.7143], ["La", 0.1184, 0.4757, 0.6902], ["O", 0.0687, 0.608, 0.869]]}, "definitions": "The barrier for holes is the channel's valence edge less the insulator's, and that for electrons is the insulator's conduction edge less the channel's. By our own rule, the glass's valence edge passes over one filled level for every 20 anions, which in oxides usually puts it 0.2 to 0.7 eV under the highest, and with nitrogen can put it further. Its conduction edge passes over up to as many empty levels that are spread over fewer than ten atoms.", "run_times": ["r²SCAN and HSE06 on the channel's crystal (8 atoms): 8 s on 16 vCPUs (Intel Xeon).", "melt, quench and vibrations of the glass with PET-MAD, 6 runs (121 atoms): 1,888 to 3,531 s each on 4 vCPUs (AMD EPYC, Intel Xeon).", "r²SCAN relaxation of the glass in the DFT code, 6 runs (121 atoms): 125 to 384 s each on 16 vCPUs (AMD EPYC, Intel Xeon).", "levels of the glass in the DFT code, once with HSE06 and twice with dielectric-dependent PBE0, 6 runs (121 atoms): 211 to 753 s each on 16 vCPUs (AMD EPYC, Intel Xeon).", "melt and quench of the insulator on the channel with PET-MAD, 10 runs (290 atoms): 890 to 1,743 s each on 16 vCPUs (AMD EPYC, Intel Xeon).", "r²SCAN relaxation of the stack in the DFT code, 10 runs (386 atoms): 164 to 440 s each on 16 vCPUs (AMD EPYC, Intel Xeon)."]}